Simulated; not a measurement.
{"formula": "Tl3Mg2Cl7", "space_group": "Cmmm", "property": "band gap", "method": {"name": "HSE06, without phonons or spin–orbit coupling, but for the values that name the coupling", "program": "dft", "known_error": "In our tests on ten halides of Tl or Pb, HSE06 without spin–orbit coupling missed the measured gap by 0.3 eV on average, either way."}, "notes": ["HSE06's band edges were sought on its k-mesh, at points where the ground state's bands lie at or near their edges, and where its own levels pointed to a narrower gap. So a place that symmetry doesn't fix is usually taken from those bands, and is only rough.", "The change that spin–orbit coupling makes to the gap is from HSE06 made self-consistent with it.", "In our tests on five halides of Tl or Pb, HSE06's gap with the coupling was 0.4 to 1.0 eV narrower than the measured one.", "Coordinates of k are in the reciprocal axes of the conventional cell."], "caution": "The crystal's structure or ground state is in some doubt; see the notes after the results.", "structure": {"cell": {"a": 4.981, "b": 24.718, "c": 4.858}, "sites": [["Tl", "2a", 0, 0, 0], ["Tl", "4i", 0, 0.1903, 0], ["Mg", "4j", 0, 0.3979, 0.5], ["Cl", "2c", 0.5, 0, 0.5], ["Cl", "4i", 0, 0.4011, 0], ["Cl", "4j", 0, 0.0985, 0.5], ["Cl", "4j", 0, 0.3001, 0.5]], "relaxed_in": "r²SCAN+rVV10", "starting_structure": "a calculated one from the Alexandria database"}, "values": {"band_gap_eV": 4.49, "gap_type": "indirect", "valence_top_at": "zone-boundary point k = (0, 0, 0.5)", "conduction_bottom_at": "near k = (0.46, 0.95, 0)", "least_direct_gap_eV": 4.71, "least_direct_gap_at": "near k = (0.48, 0.99, 0)", "band_gap_with_spin_orbit_eV": 4.24, "least_direct_gap_with_spin_orbit_eV": 4.47}, "ground_state": {"method": "r²SCAN+rVV10", "program": "dft", "energy_above_hull_meV_per_atom": 21, "band_gap_eV": 3.9, "band_gap_with_spin_orbit_eV": 3.63, "magnetic_order": "none"}, "notes_on_the_results": {"notes": ["The remaining notes are on the crystal's structure and ground state.", "The crystal's strongest bonds, judged by their lengths, formed layers before its relaxation, and now form a three-dimensional network."]}, "run_times": {"this_property": ["HSE06 single point with band energies, 2 runs (12 atoms, 20 k-points): 16 s (bands at 7 k-points) and 24 s (bands at 3 k-points) on 16 vCPUs (Intel Xeon).", "HSE06+SOC single point with band energies (12 atoms, 20 k-points, bands at 3 k-points): 2.1 min on 16 vCPUs (Intel Xeon).", "Together these used 45 vCPU-minutes."]}}